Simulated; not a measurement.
{"formula": "ZnScRhO4", "space_group": "Imma", "property": "elastic stiffness", "method": {"name": "r²SCAN, from the stresses under strains of about 1% with the atoms relaxed, at 0 K", "program": "dft", "known_error": "In our tests of r²SCAN on semiconductors and insulators without moments, the bulk modulus was typically 6% from the measured one (167 crystals), and the shear modulus 4%, mostly too high (57)."}, "notes": ["The constants are the independent ones, in Voigt's notation, with x along a and y in the plane of a and b.", "The first three moduli are a polycrystal's, as Hill's means of Reuss's and Voigt's bounds, and they give the sound speeds and the Debye temperature. The hydrostatic bulk modulus is a single crystal's, in the limit of zero pressure. The minimum conductivity is Cahill's estimate of what vibrations alone would carry in the same solid fully disordered, at high temperature, and isn't the crystal's.", "An elastically stable crystal can still have unstable vibrations.", "The remaining notes are on the crystal's structure and ground state.", "The gap of an oxide of Zn, Cd, In or tetravalent Sn in r²SCAN is often half the real one."], "structure": {"cell": {"a": 6.128, "b": 6.156, "c": 8.406}, "sites": [["Zn", "4e", 0, 0.25, 0.6168], ["Sc", "4a", 0, 0, 0], ["Rh", "4c", 0.25, 0.25, 0.25], ["O", "8h", 0, 0.0238, 0.2514], ["O", "8i", 0.2301, 0.25, 0.0042]], "relaxed_in": "r²SCAN", "starting_structure": "a calculated one from the Alexandria database"}, "values": {"bulk_modulus_GPa": 180, "shear_modulus_GPa": 60.2, "young_modulus_GPa": 163, "poisson_ratio": 0.35, "elastically_stable": true, "elastic_constants_GPa": {"C11": 304, "C12": 127, "C13": 152, "C22": 298, "C23": 132, "C33": 214, "C44": 55.8, "C55": 60.5, "C66": 57.6}, "density_g_per_cm3": 5.81, "hydrostatic_bulk_modulus_GPa": 178, "bulk_modulus_bounds_GPa": [178, 182], "shear_modulus_bounds_GPa": [58.8, 61.7], "universal_anisotropy_index": 0.27, "bulk_over_shear_modulus": 2.99, "young_moduli_along_x_y_z_GPa": [190, 210, 118], "linear_compressibilities_along_x_y_z_per_TPa": [1.21, 1.58, 2.84], "longitudinal_sound_speed_km_per_s": 6.69, "transverse_sound_speed_km_per_s": 3.22, "mean_sound_speed_km_per_s": 3.62, "debye_temperature_K": 480, "minimum_lattice_thermal_conductivity_W_per_m_K": 1.4}, "ground_state": {"method": "r²SCAN", "program": "dft", "energy_above_hull_meV_per_atom": 5, "magnetic_order": "none"}, "run_times": {"this_property": ["r²SCAN relaxation in a fixed cell for the elastic constants, 7 runs (14 atoms, 5×5×5 k-mesh): from 8 s (2 steps) to 17 s (4 steps) on 16 vCPUs (AMD EPYC), summing to 86 s."]}}